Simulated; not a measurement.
{"property": "XPS core-level shifts at a defect", "host": "bulk 2H-WS₂", "formula": "WS2", "space_group": "P6_3/mmc", "defect": "Nb on a site of W next to an interstitial H", "symbol": "Nb_W–H_i(0)", "charge": 0, "series": ["Core-level shifts of Nb in bulk 2H-WS₂", "Core-level shifts of the host's atoms around a guest on a site of W next to an interstitial H in bulk 2H-WS₂"], "method": "Every value is calculated by DFT, and not measured, in the plane-wave PAW program VASP 6.6.1. The cell has 120 sites, on the measured lattice (Schutte et al., Journal of Solid State Chemistry, 1987, doi:10.1016/0022-4596(87)90057-0), with one mean-value k-point, a cutoff of 320 eV and the PAW files H, Nb_sv, S_GW and W_sv. The start is the lowest state of this charge in an earlier search of many sites, shapes and spins, in r²SCAN and HSE06. Its relaxation is in the meta-GGA r²SCAN, as a closed shell. That state's bonds, charges and core levels are used to choose at most three atoms, within 5.5 Å of the defect. On that structure, r²SCAN, the screened hybrid HSE06 and the GGA PBEsol give each one's binding energy as the difference of two total energies (ΔSCF), without and with a whole core hole. Its electron leaves the cell, the valence electrons relax, and the atoms and the other core electrons are held. The hole has no spin, and there is no spin–orbit coupling. Such an energy holds a constant of the PAW file, so only its shift is given, from a reference in the same supercell. Our own code aligns each cell with the perfect one by its far atoms' core levels, and takes out the potential of a charged defect's images, as Kumagai and Oba's point charges (Phys. Rev. B 89, 195205) in the crystal's calculated static permittivity. Bader charges are from critic2, with the smooth valence density summed in the whole density's basins, so they can differ from all-electron ones. The warm-ups start from neutral atoms' density, which in a charged cell draws a harmless warning from VASP's mixer (BRMIX).", "definitions": "A positive shift is to a higher binding energy. It's that between two peaks of one sample, with one Fermi level, in the limit of few defects. A defect that moves the Fermi level also moves all the peaks together, which isn't counted. A charged defect's own potential is counted, with no screening by free carriers or by a nearby defect of the other sign. The initial-state part is from the Kohn–Sham core level in the ground state, and the screening part is the rest, which is negative where the electrons screen the hole better than at the reference. The final state is the one that an SCF with a closed shell reached, and there are no satellites, widths or intensities. Few atoms lie beside a dilute defect, so a shift doesn't show that its peak could be seen. A small v is a vacancy.", "lab_check": "This method missed its lab check, whose mark was a mean miss of 25%. On 36 shifts of a host's atom with one or two known bonds changed, r²SCAN's mean miss was 0.63 eV, or 56% of the measured shifts' mean size (59% in HSE06 and 52% in PBEsol). Of the 34 that were measured at 0.3 eV or more, it gave 33 the right sign and 1 almost no shift, but it gave the smaller shift of Si–H in silicon the wrong sign. All are lines of O, C, Si, Ge or As, so no metal's line was checked, and none was measured at a lone defect in a bulk crystal. They are of the same bond at a surface, at an interface or in a film, where its strain, screening and charge differ. Our shift was too large in 13 of the 14 where our defect was charged (mostly O–H), and too small in 15 of the 22 where it was neutral. On 6 shifts between two forms of a guest, mostly in heavily doped or implanted samples, r²SCAN's mean miss was 2.55 eV (89%), with every sign right. Most of that miss is from two shifts in SiO₂ between forms of opposite charge, which it made about 2.5 times too large.", "known_error": "In our tests in r²SCAN, a cell about twice as large moved 35 shifts at 16 charged defects by a mean 0.02 eV (1.5% of their mean size) and at most 0.08, and 12 shifts at 6 neutral ones by a mean 0.04 eV (6%) and at most 0.15, at a deep defect in silicon. A cutoff of 600 eV with harder PAW files for the light elements moved 20 shifts by a mean 0.01 eV (0.7%). Like atoms' core levels in the perfect cells differ by up to 0.04 eV, and mostly by under 0.01, so a shift of under 0.1 eV means little. Searching 61 defects again, with three times the random moves, found a lower state at 7 of their 183 stable charges (4%).", "notes": ["H has no core level.", "In our tests on a few gas molecules, the frozen core of this PAW file for S made S 2p shifts about 6% larger than all-electron ΔSCF's in PySCF."], "lines": [{"line": "Nb 3d", "atom": "Nb2", "which": "the defect's own Nb", "neighbours_in_r²SCAN": "1 H at 1.90 Å and 6 S at 2.43 to 2.47 Å", "Bader_charge_in_r²SCAN_e": 1.65, "against": "the line of Nb_W(-1) in the same crystal", "shift_eV": {"r²SCAN": 0.81, "HSE06": 0.83, "PBEsol": 0.77}, "agreement_between_methods": "The three methods agree on the sign. They span 0.06 eV, or 7% of their mean size.", "parts_in_r²SCAN_eV": {"initial_state": 0.77, "screening": 0.04}, "alignment_and_images_included_in_r²SCAN_eV": 0.31, "reference_sites_in_r²SCAN": [{"neighbours": "6 S at 2.44 Å", "Bader_charge_e": 1.6}]}, {"line": "S 2p", "atom": "S7", "which": "the S whose bonds the defect changes most, or one of several such, which is on or near a site of its own, 2.4 Å from the nearest part of the defect", "neighbours_in_r²SCAN": "2 W at 2.41 Å and 1 Nb at 2.43 Å", "Bader_charge_in_r²SCAN_e": -0.72, "against": "the line of S in the perfect crystal", "shift_eV": {"r²SCAN": -0.28, "HSE06": -0.29, "PBEsol": -0.27}, "agreement_between_methods": "The three methods agree on the sign. They span 0.02 eV, or 7% of their mean size.", "parts_in_r²SCAN_eV": {"initial_state": -0.27, "screening": -0.01}, "alignment_and_images_included_in_r²SCAN_eV": 0.03, "reference_sites_in_r²SCAN": [{"neighbours": "3 W at 2.40 Å", "Bader_charge_e": -0.68}]}, {"line": "W 4f", "atom": "W4", "which": "the W whose bonds the defect changes most, or one of several such, which is on or near a site of its own, 1.8 Å from the nearest part of the defect", "neighbours_in_r²SCAN": "1 H at 1.84 Å and 6 S at 2.39 to 2.44 Å", "Bader_charge_in_r²SCAN_e": 1.44, "against": "the line of W in the perfect crystal", "shift_eV": {"r²SCAN": 0.36, "HSE06": 0.37, "PBEsol": 0.32}, "agreement_between_methods": "The three methods agree on the sign. They span 0.05 eV, or 14% of their mean size.", "parts_in_r²SCAN_eV": {"initial_state": 0.33, "screening": 0.03}, "alignment_and_images_included_in_r²SCAN_eV": 0.03, "reference_sites_in_r²SCAN": [{"neighbours": "6 S at 2.40 Å", "Bader_charge_e": 1.36}]}], "structure_in_r²SCAN": {"shape": "One H lies between the sites, with 2 W at 1.83 to 1.84 Å and 1 Nb at 1.90 Å. One Nb lies on a 6-fold site of W, with 1 H at 1.90 Å and 6 S at 2.43 to 2.47 Å. Those two atoms are 1.90 Å apart.", "largest_force_eV_per_Å": 0.0, "triplet_above_the_closed_shell_at_this_structure_and_k_point_eV": 1.36, "nearest_and_most_shifted_atoms": {"columns": "atom, x, y and z (Å from the defect's middle), Bader charge (e), and initial-state shift (eV; Nb 3d, S 2p and W 4f) from its own site in the perfect crystal, or for one of the defect's own atoms from its reference", "rows": ["H1 0.000 0.950 0.001 -0.35 –", "Nb2 0.000 -0.950 0.000 +1.65 +0.77", "W3 -1.607 1.836 -0.001 +1.44 +0.33", "W4 1.608 1.838 -0.001 +1.44 +0.33", "S5 0.001 2.766 1.580 -0.65 +0.14", "S6 0.000 2.765 -1.581 -0.65 +0.14", "S7 0.000 -2.782 1.590 -0.72 -0.27", "S8 -0.001 -2.782 -1.591 -0.72 -0.27", "S9 1.633 0.007 1.594 -0.70 -0.18", "S10 -1.632 0.004 1.593 -0.70 -0.19", "S11 1.632 0.007 -1.595 -0.70 -0.18", "S12 -1.632 0.004 -1.595 -0.70 -0.19", "W13 1.581 -3.655 -0.001 +1.33 -0.11", "W14 -1.581 -3.659 -0.001 +1.33 -0.12", "W15 3.176 -0.916 -0.001 +1.35 -0.05", "W16 -3.176 -0.920 -0.001 +1.35 -0.05"]}, "references": {"Nb_W(-1)": "One Nb lies on a 6-fold site of W, with 6 S at 2.44 Å."}, "primitive_cell_Å": ["3.1530 0.0000 0.0000", "-1.5765 2.7306 0.0000", "0.0000 0.0000 12.3230"], "supercell_matrix": [[0, -4, 0], [1, 0, 1], [-5, -3, 0]], "nearest_image_Å": 12.6}, "run_times": ["r²SCAN relaxation in VASP, with core levels and a triplet's single point, 2 runs (120 to 121 atoms): 510 to 601 s each on 16 vCPUs (AMD EPYC, Intel Xeon).", "r²SCAN relaxation of the perfect cell in VASP, with core levels (120 atoms): 368 s on 16 vCPUs (AMD EPYC).", "r²SCAN single point in VASP, and its Bader charges in critic2, 3 runs (120 to 121 atoms): 134 to 178 s each on 16 vCPUs (AMD EPYC).", "r²SCAN single points without a core hole and with each, in VASP, from a semilocal warm-up, 4 runs (120 to 121 atoms): 343 to 841 s each on 16 vCPUs (AMD EPYC, Intel Xeon).", "HSE06 single point without a core hole, in VASP, from a semilocal warm-up, 3 runs (120 to 121 atoms): 841 to 1,033 s each on 16 vCPUs (AMD EPYC, Intel Xeon).", "HSE06 single point with a core hole, in VASP, from a semilocal warm-up, 6 runs (120 to 121 atoms): 665 to 1,102 s each on 16 vCPUs (AMD EPYC, Intel Xeon).", "PBEsol single points without a core hole and with each, in VASP, from a semilocal warm-up, 4 runs (120 to 121 atoms): 160 to 644 s each on 16 vCPUs (AMD EPYC, Intel Xeon).", "PBEsol single point without a core hole, in VASP, from a semilocal warm-up (120 atoms): 90 s on 16 vCPUs (Intel Xeon)."]}